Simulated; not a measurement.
{"property": "how strain changes a hop's barrier", "host": "polar Hf0.5Zr0.5O2 with its cations ordered", "formula": "HfZrO4", "defect": "an interstitial Fe", "symbol": "Fe_i", "method": "Plane-wave PAW DFT, in a supercell of 144 sites with one k-point away from Γ, Gaussian smearing of 0.01 eV and no symmetry, at 0 K and without vibrations, dispersion or spin–orbit coupling. The starts are the lowest form and the highest saddle of the lowest path for long-range travel that a search with elastic bands had found in r²SCAN, without strain and with an older build. r²SCAN relaxed the atoms to 0.005 eV/Å without strain, and to 0.01 at each strain of the series. The saddle, to twice those forces, came from a minimum-mode search that tested its curvature and order once but not its ends, and was mostly followed by relaxations across that mode and our own Newton steps along it. HSE06 and PBEsol each moved the atoms again, without strain. Each method has its own lattice and elastic constants, and its cutoff's middle is 570 eV in r²SCAN, 510 eV in HSE06 and 510 eV in PBEsol. Each relaxed cell was searched for lower electronic states, with an open shell's net spin held. A strained one starts from the unstrained structure and magnetic order, so another form may come lower under strain. Dipoles come from the stress less the perfect supercell's, averaged over the defect's own symmetry.", "known_error": "This kind missed its check against measurements. The main methods missed five measured migration volumes, all small, by 93% of their mean size on average. Only one was in a host with a gap, germanium, where r²SCAN has the right sign but over twice the size. No saddle's anisotropy was checked. A migration volume can depend on the supercell's size, mostly in oxides and Ge. In r²SCAN a larger supercell changed 13 of 77 migration volumes by over 10% and 0.5 Å³, with a median of 19% among those. Ten of them were among the 32 in oxides, and two among the five in Ge.", "definitions": "Strain and stress are positive in tension. The conventional cell's a lies along x and its b in the plane of x and y, and tensors are listed as xx, yy, zz, yz, xz and xy. The elastic dipole is minus the formation energy's slope in the strain, with the atoms' chemical potentials fixed. The relaxation volume is that energy's slope in the pressure, where 1 Å³ is 6.24 meV/GPa. It's the crystal's change of volume at a fixed number of sites. An atom's listed neighbours are only its nearest, and may leave out bonds that are over about a tenth longer. The barrier is the saddle's energy over the lowest form's, which needn't lie beside it, and leaves out the defect's formation. The migration dipole is the saddle's less the mean over the lowest form's orientations, and a positive migration volume means that pressure raises the barrier. Under biaxial strain the crystal is a film on the named plane with a free face, and under uniaxial stress a bar along the named direction with free sides, both by linear elasticity.", "notes": ["Another saddle on the path lay within 0.15 eV of this one, and could become the highest under strain.", "This charge needn't be the stable one at a given Fermi level.", "The series changes the barrier by more than the margin at which the search met another form and another path's top. No such rival was strained, so at the larger strains this needn't be the barrier to travel.", "Without strain, one such path runs only along one line, or any equivalent one, and the search found none as low that spreads further.", "All the methods share a supercell and k-point that needn't have the host's symmetry. Where an unpaired electron has nearly equal orbitals to choose from, that can pick one or turn the dipole."], "host_crystal": {"space_group": "Pc", "a_b_c_Å": {"r²SCAN": [5.265, 5.051, 5.078], "HSE06": [5.256, 5.046, 5.072], "PBEsol": [5.242, 5.034, 5.056]}, "β_in_r²SCAN_degrees": 90.2, "volume_per_atom_Å3": {"r²SCAN": 11.25, "HSE06": 11.21, "PBEsol": 11.12}, "bulk_modulus_GPa": {"r²SCAN": 214, "HSE06": 215, "PBEsol": 215}, "elastic_constants_in_r²SCAN_GPa": {"C11": 374, "C12": 143, "C13": 108, "C15": -1, "C22": 404, "C23": 130, "C25": 3, "C33": 395, "C35": 2, "C44": 92, "C46": -2, "C55": 89, "C66": 130}, "band_gap_eV": {"r²SCAN": 4.47, "HSE06": 5.63, "PBEsol": 3.93}, "gap_under_pressure_meV_per_GPa": {"r²SCAN": 13.0, "HSE06": 10.9, "PBEsol": 14.0}}, "lowest_form": {"charge": 0, "net_spin_μB": 2, "structure_in_r²SCAN": {"point_group_within_0.04_Å": "1", "in_words": "One Fe lies between the sites, with 5 O at 1.94 to 2.16 Å, 2 Zr at 2.41 to 2.45 Å and 1 Hf at 2.58 Å. The largest moments, in μB, are 1.97 on Fe, -0.11 on Zr and -0.10 on Zr.", "nearest_atoms_Å": ["Fe 0.00 0.00 0.00", "O 1.41 -0.70 -1.12", "O -0.86 1.45 1.08", "O -1.35 -1.29 -0.89", "O -0.13 -1.27 1.68", "O -0.59 1.44 -1.50", "Zr -2.36 0.44 -0.17", "Zr 0.48 -2.39 -0.19", "Hf 0.80 0.45 2.41"]}, "Bader_charges_and_volumes_in_r²SCAN": "Fe +0.65 e and 9.3 Å³; the perfect host's Hf +2.73 e and 9.8 Å³; the perfect host's O -1.36 e and 12.0 Å³; the perfect host's Zr +2.70 e and 9.9 Å³", "elastic_dipole_eV": {"r²SCAN": [14.9, 13.7, 13.5, -1.0, 0.2, -1.1], "HSE06": [15.0, 14.1, 13.7, -1.0, 0.1, -1.1], "PBEsol": [13.6, 12.5, 12.6, -1.0, 0.4, -1.4]}, "relaxation_volume_Å3": {"r²SCAN": 10.5, "HSE06": 10.6, "PBEsol": 9.6}}, "saddle": {"charge": 0, "net_spin_μB": 2, "structure_in_r²SCAN": {"point_group_within_0.04_Å": "1", "in_words": "One Fe lies between the sites, with 3 O at 1.90 to 2.05 Å, 1 O at 2.25 Å, 1 Zr at 2.31 Å, 1 Hf at 2.42 Å and 1 Hf at 2.69 Å. One O has 1 Fe at 1.90 Å, 2 Hf at 2.16 to 2.21 Å and 1 Zr at 2.29 Å, and lies 0.55 Å from a site of O, which in the perfect crystal has 3 neighbours at a mean 2.11 Å. The host's other largest moves are O by 0.42 Å, Hf by 0.38 Å and Zr by 0.31 Å. The largest moments, in μB, are 1.88 on Fe.", "nearest_atoms_Å": ["O 0.48 -0.70 0.42", "Fe -0.48 0.70 -0.42", "O -0.74 2.57 -0.67", "O -2.41 0.29 0.13", "Hf -1.50 -1.45 0.83", "Hf 1.40 1.22 0.99", "O -0.98 -0.37 -2.33", "Zr 0.83 -1.42 -1.72", "Zr -2.06 1.42 -1.95"]}, "Bader_charges_and_volumes_in_r²SCAN": "Fe +0.55 e and 10.6 Å³; O -1.33 e and 10.7 Å³", "elastic_dipole_eV": {"r²SCAN": [20.8, 16.2, 13.0, -4.7, 7.0, -4.1], "HSE06": [21.8, 17.7, 14.0, -4.0, 7.9, -3.9], "PBEsol": [20.2, 15.8, 12.8, -4.2, 6.1, -4.1]}, "relaxation_volume_Å3": {"r²SCAN": 12.5, "HSE06": 13.3, "PBEsol": 12.0}}, "hop": {"largest_moves_between_its_ends": "Fe by (-1.5, 0.1, 2.5) Å", "barrier_eV": {"r²SCAN": 1.75, "HSE06": 1.75, "PBEsol": 1.71}, "migration_dipole_eV": {"r²SCAN": [5.9, 2.5, -0.5, -4.7, 6.9, -4.1], "HSE06": [6.7, 3.7, 0.3, -4.0, 7.8, -3.9], "PBEsol": [6.6, 3.3, 0.1, -4.2, 5.6, -4.1]}, "migration_volume_Å3": {"r²SCAN": 2.0, "HSE06": 2.6, "PBEsol": 2.4}, "slopes_of_the_barrier": {"meV_per_%_of_biaxial_strain": {"(0 0 1)": {"r²SCAN": -87, "HSE06": -101, "PBEsol": -99}}, "meV_per_%_of_strain_under_uniaxial_stress": {"[1 0 0]": {"r²SCAN": -55, "HSE06": -57, "PBEsol": -57}}}, "classical_rates_with_an_assumed_prefactor_of_1e13_per_s": {"at_400_°C": {"log10_of_hops_per_s": {"r²SCAN": -0.1, "HSE06": -0.1, "PBEsol": 0.2}, "factor_at_1_GPa_of_pressure": {"r²SCAN": 0.81, "HSE06": 0.75, "PBEsol": 0.77}, "range_of_the_methods_in_decades": 0.3}}}, "agreement_of_the_methods": "Each of the defect's volumes and slopes has 3 methods. Of the 5 that aren't close to zero, they agree on every sign, and their range is a median 10% of the largest size.", "series_in_r²SCAN": {"hydrostatic_pressure": {"volume_change_%": [-1.5, 0.0, 1.5], "pressure_GPa": [3.35, 0.0, -3.07], "lowest_form": {"change_in_formation_energy_meV": [215, 0, -206], "mean_distance_from_Fe_to_its_5_nearest_O_Å": [2.046, 2.054, 2.062]}, "saddle": {"change_in_formation_energy_meV": [252, 0, -250], "mean_distance_from_Fe_to_its_3_nearest_O_Å": [1.939, 1.951, 1.965]}, "barrier_eV": [1.782, 1.745, 1.702]}, "biaxial_strain_on_(0 0 1)": {"strain_%": [-2.0, -1.0, 0.0, 1.0, 2.0], "stress_GPa": [-10.07, -4.84, 0.0, 4.34, 8.03], "volume_change_per_unit_strain": 1.4, "lowest_form": {"change_in_formation_energy_meV": [412, 206, 0, -203, -404], "mean_distance_from_Fe_to_its_5_nearest_O_Å": [2.046, 2.049, 2.054, 2.06, 2.07]}, "saddle": {"change_in_formation_energy_meV": [576, 290, 0, -295, -598], "mean_distance_from_Fe_to_its_3_nearest_O_Å": [1.911, 1.932, 1.951, 1.973, 1.999]}, "barrier_eV": [1.909, 1.829, 1.745, 1.653, 1.552]}, "uniaxial_stress_along_[1 0 0]": {"strain_%": [-1.0, 0.0, 1.0], "stress_GPa": [-3.23, 0.0, 3.01], "volume_change_per_unit_strain": 0.53, "lowest_form": {"change_in_formation_energy_meV": [84, 0, -84], "mean_distance_from_Fe_to_its_5_nearest_O_Å": [2.054, 2.054, 2.054]}, "saddle": {"change_in_formation_energy_meV": [136, 0, -142], "mean_distance_from_Fe_to_its_3_nearest_O_Å": [1.946, 1.951, 1.958]}, "barrier_eV": [1.797, 1.745, 1.687]}}, "run_times": ["r²SCAN relaxation and search for lower states of the perfect supercell, in the DFT code (144 atoms): 185 s on 8 vCPUs (AMD EPYC).", "r²SCAN relaxation and search for lower states, in the DFT code (145 atoms): 300 s on 8 vCPUs (AMD EPYC).", "r²SCAN relaxations and searches for lower states under strain of the perfect supercell, in the DFT code, 3 runs (144 atoms): 378 to 863 s each on 8 vCPUs (AMD EPYC).", "r²SCAN relaxations and searches for lower states under strain, in the DFT code (145 atoms): 10,245 s on 8 vCPUs (Intel Xeon).", "r²SCAN saddle search and search for lower states, in the DFT code (145 atoms): 2,594 s on 8 vCPUs (AMD EPYC).", "r²SCAN saddle searches and searches for lower states under strain, in the DFT code (145 atoms): 20,089 s on 8 vCPUs (Intel Xeon).", "HSE06 relaxation and search for lower states of the perfect supercell, in the DFT code (144 atoms): 38 s on one H100.", "HSE06 relaxation and search for lower states, in the DFT code (145 atoms): 3,055 s on 16 vCPUs (AMD EPYC 9755).", "HSE06 saddle search and search for lower states, in the DFT code (145 atoms): 5,420 s on 16 vCPUs (AMD EPYC 9755).", "PBEsol relaxation and search for lower states of the perfect supercell, in the DFT code (144 atoms): 92 s on 8 vCPUs (AMD EPYC).", "PBEsol relaxation and search for lower states, in the DFT code (145 atoms): 330 s on 8 vCPUs (AMD EPYC 9755).", "PBEsol saddle search and search for lower states, in the DFT code (145 atoms): 3,381 s on 8 vCPUs (AMD EPYC 9755)."]}